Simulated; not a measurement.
{"formula": "Sr2InRhO6", "space_group": "P2_1/c", "property": "electric field gradients and quadrupole couplings", "method": {"name": "r²SCAN", "program": "dft", "known_error": "In our tests on 74 crystals, none a known magnet or with a U, 83 quadrupole couplings lay typically 10% from the measured ones, but small ones can be far off, and in four salts with nearly degenerate d orbitals Fe's Mössbauer splittings were mostly 1.6 to 3 times too large."}, "notes": ["The gradients are for atoms at rest. Vzz is the tensor's principal value of largest size. A coupling is the size of eQVzz/h, for the isotope's tabulated quadrupole moment Q (Stone, IAEA, INDC(NDS)-0833, 2021). A site's number counts its element's sites in the structure's order.", "Spin–orbit coupling is left out, which can move the gradients at and beside In. In our tests it moved some heavy elements' by next to nothing, and Bi's in Bi₂Se₃ by over half.", "The remaining notes are on the crystal's structure and ground state.", "r²SCAN can choose the wrong magnetic order, or give one to a crystal that really has none."], "caution": "The crystal's structure or ground state is in some doubt; see the notes after the results.", "values": {"sites": {"Sr": {"Vzz_1e21_V_per_m2": -5.06, "asymmetry": 0.27, "isotope": "87Sr", "quadrupole_coupling_size_MHz": 37.3, "highest_NQR_line_MHz": 6.18}, "In": {"Vzz_1e21_V_per_m2": 5.62, "asymmetry": 0.28, "Vzz_axis": "towards a neighbouring O", "isotope": "115In", "quadrupole_coupling_size_MHz": 105, "highest_NQR_line_MHz": 17.4}, "Rh": {"Vzz_1e21_V_per_m2": 15.2, "asymmetry": 0.22}, "O1": {"Vzz_1e21_V_per_m2": 11.7, "asymmetry": 0.22, "isotope": "17O", "quadrupole_coupling_size_MHz": 7.26, "highest_NQR_line_MHz": 2.16}, "O2": {"Vzz_1e21_V_per_m2": 8.95, "asymmetry": 0.04, "isotope": "17O", "quadrupole_coupling_size_MHz": 5.54, "highest_NQR_line_MHz": 1.66}, "O3": {"Vzz_1e21_V_per_m2": 11.4, "asymmetry": 0.3, "isotope": "17O", "quadrupole_coupling_size_MHz": 7.06, "highest_NQR_line_MHz": 2.08}}}, "structure": {"cell": {"a": 5.674, "b": 5.7, "c": 9.81, "beta": 124.75}, "sites": [["Sr", "4e", 0.2566, 0.0327, 0.751], ["In", "2a", 0, 0, 0], ["Rh", "2d", 0.5, 0, 0.5], ["O", "4e", 0.1887, 0.0186, 0.2592], ["O", "4e", 0.2673, 0.702, 0.0336], ["O", "4e", 0.3356, 0.2235, 0.0413]], "relaxed_in": "r²SCAN", "starting_structure": "a calculated one from the Alexandria database"}, "ground_state": {"method": "r²SCAN", "program": "dft", "energy_above_hull_meV_per_atom": 0, "magnetic_order": "antiferromagnetic", "kind_of_order_is_decided_in_this_method": false}, "notes_on_the_results": {"notes": ["By Löwdin's projections, In's p orbital along the axis of Vzz holds 0.41 electrons, and the two across it 0.42 each on average. These counts move charge from anions to cations, so they compare only between sites with like neighbours, and to about 0.03 electron. In our tests an imbalance of under 0.2 electron followed the gradient poorly.", "The gradients are those of the magnetic state, whose order, uneven filling of the orbitals or slight distortion can give a site a gradient or an asymmetry that the structure's symmetry forbids. Where it makes a site's atoms differ, the largest is given. Vzz runs from +5.26 to +5.62 at In and from +14.6 to +15.2 at Rh. An NQR line leaves out the hyperfine field of that order, which would split it.", "The remaining notes are on the crystal's structure and ground state.", "The magnetic order is undecided, since the lowest states are too close to rank with confidence.", "Without a U, the gap in r²SCAN of a compound with moments on an open d shell can be several times too narrow.", "The ground state leaves out spin–orbit coupling, which is strong on Rh, and can change or remove the moments, and with them the order and any gap."]}, "run_times": {"this_property": ["r²SCAN single point with electric field gradients (40 atoms, 180 k-points, spin-polarised): 2.1 min on 16 vCPUs (AMD EPYC).", "r²SCAN single point (40 atoms, 180 k-points, spin-polarised): 2.9 min on 16 vCPUs (AMD EPYC).", "Together these used 79 vCPU-minutes."]}}